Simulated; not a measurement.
{"formula": "Co2NiCu", "space_group": "P4mm", "property": "magnetic ground state among collinear orders", "method": {"name": "r²SCAN", "program": "dft", "known_error": "On metals of V to Ni other than oxides and halides in our tests, it told rightly whether a magnet has a net moment or is an antiferromagnet in 82 of 96, made strong magnets' net moments 14% too large on average, and gave moments to 13 of 22 that have no magnetic order. Its competing phases and elements may have used any of our builds. Put on one zero, their energies agreed within 0.13 meV per atom in nine of ten, but about one magnetic run in fifty ended in another state."}, "notes": ["The moments are spins alone, and a site's is that within a sphere whose radius is about 0.4 of its atom's shortest bond.", "A label such as Co1 counts that element's sites, in the structure's order.", "Moments that are too large can reverse the polarisation's sign, as they do in iron.", "r²SCAN puts the magnetic metals Cr, Fe and Co too low in energy beside many of their compounds, so one that has been made can seem unstable, most of all where that element is among its competing phases.", "In our tests r²SCAN made most magnetic metals' net moments too large, a few by over half. A weak moment can be several times too large, and even a large one may not be real."], "caution": "Some of these results are doubtful; see the notes after them.", "structure": {"cell": {"a": 2.493, "c": 7.023}, "sites": [["Co", "1a", 0, 0, 0], ["Co", "1b", 0.5, 0.5, 0.2439], ["Ni", "1a", 0, 0, 0.4852], ["Cu", "1b", 0.5, 0.5, 0.7391]], "relaxed_in": "r²SCAN", "starting_structure": "a calculated one from the Alexandria database"}, "values": {"magnetic_order": "ferromagnetic", "kind_of_order_is_decided_in_this_method": true, "net_moment_μB_per_formula_unit": 4.29, "magnetisation_T": 1.15, "site_moments_μB": {"Co1": 1.94, "Co2": 1.98, "Ni": 0.65}, "spin_polarisation_at_fermi_level_percent": -48, "list_of_orders": [{"order": "parallel spins", "energy_meV_per_magnetic_atom": 0}, {"order": "spins opposed in none of the Co2–Ni pairs at 2.45 Å, none of the Co1–Co2 pairs at 2.46 Å and all of the Co1–Ni pairs at 3.62 Å", "energy_meV_per_magnetic_atom": 8.3}, {"order": "spins opposed in none of the Co2–Ni pairs at 2.45 Å, half of the Co1–Co2 pairs at 2.46 Å and half of the Co1–Ni pairs at 3.62 Å", "energy_meV_per_magnetic_atom": 128}]}, "ground_state": {"method": "r²SCAN", "program": "dft", "energy_above_hull_meV_per_atom": 69}, "notes_on_the_results": {"notes": ["By their coarse meshes of k-points, the list's energies can be several meV off.", "The polarisation is averaged over about 0.1 eV, and is negative since it favours the minority spin.", "This is the lowest state found from 14 collinear starts. The list's distances and energies, per Co or Ni atom, are from rougher runs with fewer k-points, on the structure relaxed from parallel spins. With the two compared states relaxed and with the full k-points, the best other state lies 8.9 meV per Co or Ni atom higher. The list leaves out further states, from +167 up."]}}